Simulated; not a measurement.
{"formula": "KCu(SO4)2", "space_group": "C2/m", "property": "relaxed structure and formation energy", "method": {"name": "r²SCAN", "program": "dft", "known_error": "On oxides and halides in our tests, it missed measured formation enthalpies by 0.07 eV per atom and volumes by 1% on average. Its competing phases and elements may have used any of our builds. Put on one zero, their energies agreed within 0.13 meV per atom in nine of ten, but about one magnetic run in fifty ended in another state."}, "notes": ["A learned potential took the relaxation's first steps, and DFT finished it. No distortion of lower symmetry was looked for, except any that an order of spins or orbitals brings, so the crystal may be unstable against one.", "The hull is built from a list of measured and predicted phases of these elements, in the same method. Most of those were relaxed by a learned potential and then loosely by DFT, which in a few left the potential's cell as it was.", "In our tests the cohesive energies of 22 transition metals missed by 0.4 eV per atom on average, and a compound carries its elements' errors in proportion.", "A label such as O1 counts that element's sites, in the structure's order.", "The formation energy is relative to bcc K, fcc Cu, orthorhombic S₈ and O₂ molecules.", "In our tests on oxides and fluorides of Cu or Ag that is beyond divalent, the gap in r²SCAN was typically 45 to 65% narrower than HSE06's, which may itself be too wide."], "caution": "Some of these results are doubtful; see the notes after them.", "structure": {"cell": {"a": 10.653, "b": 4.93, "c": 7.125, "beta": 120.16}, "sites": [["K", "2a", 0, 0, 0], ["Cu", "2d", 0, 0.5, 0.5], ["S", "4i", 0.192, 0, 0.6566], ["O", "4i", 0.1652, 0, 0.438], ["O", "4i", 0.3421, 0, 0.8289], ["O", "8j", 0.1215, 0.2455, 0.6992]], "relaxed_in": "r²SCAN", "before_relaxation": {"source": "a calculated one, made by putting other elements into a structure from the Materials Project or the Crystallography Open Database and relaxing it with the learned potential PET-OMat", "space_group": "C2/m", "cell": {"a": 11.673, "b": 4.962, "c": 7.561, "beta": 124.43}, "sites": [["K", "2a", 0, 0, 0], ["Cu", "2d", 0, 0.5, 0.5], ["S", "4i", 0.1883, 0, 0.6537], ["O", "4i", 0.1514, 0, 0.4362], ["O", "4i", 0.3357, 0, 0.8265], ["O", "8j", 0.1272, 0.2465, 0.698]]}}, "values": {"formation_energy_eV_per_atom": -1.393, "energy_above_hull_meV_per_atom": 46, "cohesive_energy_eV_per_atom": 4.18, "band_gap_eV": 0.69, "gap_is_direct": false, "least_direct_gap_eV": 0.99, "density_g_per_cm3": 3.03, "volume_Å3_per_atom": 13.48, "magnetic_order": "none", "dimensions_of_bonding": 3, "is_polar": false, "nearest_neighbours_Å": {"S–O": 1.44, "Cu–O": 1.85, "K–O": 2.71}, "neighbours": {"K": "10 O (2 at 2.71, 4 at 2.89 and 4 at 3.24 Å) [4 more O at 3.71 Å]", "Cu": "4 O at 1.85 Å [CuO₄ square, angles 85 to 95°]", "S": "4 O (1 at 1.44, 1 at 1.45 and 2 at 1.53 Å)", "O1": "1 S at 1.44 Å and 1 K at 2.71 Å", "O2": "1 S at 1.45 Å and 2 K at 2.89 Å", "O3": "1 S at 1.53 Å, 1 Cu at 1.85 Å (S–O–Cu 127°) and 1 K at 3.24 Å"}, "lowest_mixture_of_other_formulas": [{"formula": "CuSO4", "space_group": "Pnma", "share_of_atoms": 0.5, "formation_energy_eV_per_atom": -1.219, "structure_is_from": "the Materials Project"}, {"formula": "K2S2O7", "space_group": "C2/c", "share_of_atoms": 0.458, "formation_energy_eV_per_atom": -1.808, "structure_is_from": "the Materials Project"}, {"formula": "O2", "space_group": "C2/m", "share_of_atoms": 0.042, "formation_energy_eV_per_atom": -0.028, "structure_is_from": "the Materials Project"}], "energy_above_that_mixture_meV_per_atom": 46}, "notes_on_the_results": {"notes": ["With a gap as narrow as this crystal's, r²SCAN can put the wrong valley lowest, as it does in Ge.", "Through its 4 O, Cu shares corners with 4 S. Through its 4 O, S shares corners with 2 Cu. That count leaves out K.", "Another structure of this formula, one from OQMD in space group P-1, lies 10 meV per atom below the crystal. That structure has a formation energy of −1.404 eV per atom and 13.5 Å³ per atom, and is listed with 12 atoms in its primitive cell. On its own mesh of k-points, that structure's gap is 1.2 eV in r²SCAN.", "No moments survive from a start with parallel spins.", "The band gap is indirect, from the zone-boundary point k = (1, 0, 0) to a point near k = (0, 0.48, 0). The least direct gap lies at a point near k = (0, 0.47, 0). Here k is in the reciprocal axes of the conventional cell."]}, "run_times": {"relaxation_and_ground_state": ["The learned potential PET-MAD, first guess at the structure, which DFT may not use (12 atoms): 13 s on 4 vCPUs (AMD EPYC).", "r²SCAN single point, 3 runs (12 atoms): from 13 s (240 k-points) to 22 s (256 k-points) on 4 vCPUs (Intel Xeon), summing to 53 s.", "r²SCAN relaxation (12 atoms, 120 k-points, 8 steps): 6 s on 16 vCPUs (AMD EPYC).", "r²SCAN single point with band energies (12 atoms, 160 k-points, bands at 240 k-points): 7 s on 16 vCPUs (AMD EPYC).", "r²SCAN single point with band energies (12 atoms, 160 k-points, bands at 53 k-points): 14 s on 4 vCPUs (Intel Xeon).", "Together these used 8.8 vCPU-minutes."]}}